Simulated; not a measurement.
{"formula": "Sc2InS4", "space_group": "Fd-3m", "property": "relaxed structure and formation energy", "method": {"name": "r²SCAN", "program": "dft", "known_error": "On compounds other than oxides and halides in our tests, it missed measured formation enthalpies by 0.06 eV per atom and volumes by 1.6% on average. Its competing phases and elements may have used any of our builds. Put on one zero, their energies agreed within 0.13 meV per atom in nine of ten, but about one magnetic run in fifty ended in another state."}, "notes": ["A learned potential took the relaxation's first steps, and DFT finished it. No distortion of lower symmetry was looked for, except any that an order of spins or orbitals brings, so the crystal may be unstable against one.", "The hull is built from a list of measured and predicted phases of these elements, in the same method. Most of those were relaxed by a learned potential and then loosely by DFT, which in a few left the potential's cell as it was.", "In our tests the cohesive energies of 22 transition metals missed by 0.4 eV per atom on average, and a compound carries its elements' errors in proportion.", "The states at the Fermi level are averaged over about 0.1 eV.", "The formation energy is relative to hcp Sc (ferromagnetic in r²SCAN, unlike the real metal; the moments lower that metal by about 40 meV per Sc atom), tetragonal In and orthorhombic S₈.", "Our list of phases has no other structure of this formula, so none was compared."], "caution": "Some of these results are doubtful; see the notes after them.", "structure": {"origin_choice": 2, "cell": {"a": 10.817}, "sites": [["Sc", "16c", 0, 0, 0], ["In", "8b", 0.375, 0.375, 0.375], ["S", "32e", 0.2396, 0.2396, 0.2396]], "relaxed_in": "r²SCAN", "before_relaxation": {"source": "a calculated one from the Alexandria database", "space_group": "Fd-3m", "origin_choice": 2, "cell": {"a": 10.885}, "sites": [["Sc", "16c", 0, 0, 0], ["In", "8b", 0.375, 0.375, 0.375], ["S", "32e", 0.2386, 0.2386, 0.2386]]}}, "values": {"formation_energy_eV_per_atom": -1.712, "energy_above_hull_meV_per_atom": 59, "cohesive_energy_eV_per_atom": 4.89, "band_gap_eV": 0.0, "states_at_fermi_level_per_eV_per_atom": 0.43, "unenhanced_sommerfeld_coefficient_mJ_per_K2_per_mol_of_atoms": 1.0, "density_g_per_cm3": 3.49, "volume_Å3_per_atom": 22.6, "magnetic_order": "none", "list_of_orders": [{"order": "parallel spins", "energy_meV_per_magnetic_atom": -2.6}, {"order": "no moments", "energy_meV_per_magnetic_atom": 0}], "dimensions_of_bonding": 3, "is_polar": false, "nearest_neighbours_Å": {"In–S": 2.54, "Sc–S": 2.6}, "neighbours": {"Sc": "6 S at 2.60 Å [ScS₆ octahedron, angles 85 to 95°]", "In": "4 S at 2.54 Å [InS₄ tetrahedron]", "S": "1 In at 2.54 Å and 3 Sc at 2.60 Å"}, "shortest_distances_of_other_pairs_Å": {"Sc–Sc": 3.82}, "lowest_mixture_of_other_formulas": [{"formula": "Sc2S3", "space_group": "Fddd", "share_of_atoms": 0.714, "formation_energy_eV_per_atom": -2.197, "structure_is_from": "the Materials Project"}, {"formula": "InS", "space_group": "P6_3/mmc", "share_of_atoms": 0.286, "formation_energy_eV_per_atom": -0.707, "structure_is_by_analogy": true}], "energy_above_that_mixture_meV_per_atom": 59}, "notes_on_the_results": {"notes": ["Through its 6 S, Sc shares edges with 6 Sc, and corners with 6 In. Through its 4 S, In shares corners with 12 Sc.", "The InS in the mixture lies 5 meV per atom below a measured form, which is in space group Pnnm (COD 1540925).", "This is the lowest state found from two collinear starts. The list's distances and energies, per Sc, are from rougher runs with fewer k-points, on the structure relaxed from parallel spins. With the two compared states relaxed and with the full k-points, none of them keeps its moments."]}, "run_times": {"relaxation_and_ground_state": ["The learned potential PET-MAD, first guess at the structure, which DFT may not use (14 atoms): 10 s on 4 vCPUs (Intel Xeon).", "r²SCAN single point, 7 runs (14 atoms): from 5 s (5×5×5 k-mesh, light settings) to 39 s (7×7×7 k-mesh, spin-polarised) on 4 vCPUs, summing to 1.7 min.", "r²SCAN relaxation (14 atoms, 5×5×5 k-mesh, 5 steps): 8 s on 4 vCPUs (AMD EPYC 9R45).", "r²SCAN single point with band energies (14 atoms, 5×5×5 k-mesh, bands at 47 k-points): 9 s on 4 vCPUs (AMD EPYC).", "Together these used 8.7 vCPU-minutes."]}}